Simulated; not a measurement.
{"formula": "LiAlSi2O6", "space_group": "C2/c", "property": "the elastic constants, and the bulk, shear and Young's moduli", "method": {"name": "small strains, starting from the crystal as relaxed in PBE", "program": "our DFT code", "run_in": "PBE", "as_run": ["Our DFT code strained the relaxed crystal, in PBE."], "in_general": "The cell is strained slightly along each independent direction, its atoms are relaxed, and the elastic constants are read from the stresses, in the ground state's own method and magnetic order. The moduli are Hill's means for a dense polycrystal at 0 K. They say how a perfect crystal gives at first, and nothing of when it yields or breaks. Our DFT code, VASP or ABINIT gives the forces and stresses, and our own scripts fit the constants to them. Outside our DFT code they also relax the atoms, and they correct VASP's stress for its cutoff."}, "notes": ["Our DFT code strained the relaxed crystal, in PBE."], "structure": {"cell": {"a": 9.633, "b": 8.473, "c": 5.274, "beta": 110.7}, "sites": [["Li", "4e", 0, 0.2295, 0.25], ["Al", "4e", 0, 0.595, 0.25], ["Si", "8f", 0.2069, 0.0932, 0.7416], ["O", "8f", 0.1091, 0.417, 0.1411], ["O", "8f", 0.1342, 0.2658, 0.7004], ["O", "8f", 0.1453, 0.0183, 0.4338]], "relaxed_in": "PBE", "starting_structure": "a measured one from the Crystallography Open Database"}, "values": {"bulk_modulus_in_GPa": 130, "shear_modulus_in_GPa": 74, "Young's_modulus_in_GPa": 186}, "notes_on_the_results": {"notes": ["Elastic constants in GPa (atoms relaxed under strains of about 1%, x along a and y in the plane of a and b): C₁₁ = 201, C₁₂ = 82.6, C₁₃ = 98.0, C₂₂ = 200, C₂₃ = 82.5, C₃₃ = 253, C₄₄ = 93.3, C₅₅ = 94.2, C₆₆ = 67.7, C₁₅ = 32.1, C₂₅ = 3.9, C₃₅ = −15.4, C₄₆ = 4.6.", "A polycrystal, by Hill's mean: bulk modulus 130 GPa, shear modulus 74.0 GPa, Young's modulus 186 GPa, Poisson's ratio 0.26."]}, "run_times": {"this_calculation": ["Our DFT code, PBE relaxation in a fixed cell for the elastic constants, 9 runs (20 atoms, 96 k-points): from 6 s (2 steps) to 1.8 min (8 steps) on 16 vCPUs, summing to 5.4 min."]}}